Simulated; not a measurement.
{"formula": "SrMnInCl5", "space_group": "C2/c", "property": "electric field gradients and quadrupole couplings", "method": {"name": "r²SCAN+U+rVV10 (U = 1.7 eV on Mn)", "program": "dft", "known_error": "In our tests on 74 crystals, none a known magnet or with a U, 83 quadrupole couplings lay typically 10% from the measured ones, but small ones can be far off, and in four salts with nearly degenerate d orbitals Fe's Mössbauer splittings were mostly 1.6 to 3 times too large."}, "notes": ["The gradients are for atoms at rest. Vzz is the tensor's principal value of largest size. A coupling is the size of eQVzz/h, for the isotope's tabulated quadrupole moment Q (Stone, IAEA, INDC(NDS)-0833, 2021). A site's number counts its element's sites in the structure's order.", "Spin–orbit coupling is left out, which can move the gradients at and beside In. In our tests it moved some heavy elements' by next to nothing, and Bi's in Bi₂Se₃ by over half.", "The gradients are those of the magnetic state, whose order, uneven filling of the orbitals or slight distortion can give a site a gradient or an asymmetry that the structure's symmetry forbids. Where it makes a site's atoms differ, the largest is given. An NQR line leaves out the hyperfine field of that order, which would split it.", "The remaining notes are on the crystal's structure and ground state.", "In our tests on five chlorides and bromides, the gap in r²SCAN with a U was up to 1.5 eV too narrow.", "r²SCAN+U+rVV10 can choose the wrong magnetic order, or give one to a crystal that really has none."], "caution": "Some of these results are doubtful; see the notes after them.", "values": {"sites": {"Sr": {"Vzz_1e21_V_per_m2": -4.59, "asymmetry": 0.28, "isotope": "87Sr", "quadrupole_coupling_size_MHz": 33.8, "highest_NQR_line_MHz": 5.6}, "Mn": {"Vzz_1e21_V_per_m2": -1.79, "asymmetry": 0.73, "isotope": "55Mn", "quadrupole_coupling_size_MHz": 14.3, "highest_NQR_line_MHz": 3.96}, "In": {"Vzz_1e21_V_per_m2": 6.89, "asymmetry": 0.56, "isotope": "115In", "quadrupole_coupling_size_MHz": 129, "highest_NQR_line_MHz": 20.9}, "Cl1": {"Vzz_1e21_V_per_m2": -3.78, "asymmetry": 0.97, "Vzz_axis": "at 82° to its shortest bond (to Sr)", "isotope": "35Cl", "quadrupole_coupling_size_MHz": 7.47, "highest_NQR_line_MHz": 4.28}, "Cl2": {"Vzz_1e21_V_per_m2": 6.34, "asymmetry": 0.35, "Vzz_axis": "towards a neighbouring Mn", "isotope": "35Cl", "quadrupole_coupling_size_MHz": 12.5, "highest_NQR_line_MHz": 6.39}, "Cl3": {"Vzz_1e21_V_per_m2": 6.58, "asymmetry": 0.13, "Vzz_axis": "towards a neighbouring Mn", "isotope": "35Cl", "quadrupole_coupling_size_MHz": 13.0, "highest_NQR_line_MHz": 6.52}}}, "structure": {"cell": {"a": 8.913, "b": 12.286, "c": 9.784, "beta": 111.84}, "sites": [["Sr", "4a", 0, 0, 0], ["Mn", "4e", 0, 0.3208, 0.25], ["In", "4e", 0, 0.6551, 0.25], ["Cl", "4e", 0, 0.8898, 0.25], ["Cl", "8f", 0.1332, 0.2073, 0.1334], ["Cl", "8f", 0.1741, 0.4259, 0.4501]], "relaxed_in": "r²SCAN+U+rVV10 (U = 1.7 eV on Mn)", "starting_structure": "a calculated one from the Alexandria database"}, "ground_state": {"method": "r²SCAN+U+rVV10", "program": "dft", "energy_above_hull_meV_per_atom": 97, "magnetic_order": "antiferromagnetic", "kind_of_order_is_decided_in_this_method": false}, "notes_on_the_results": {"notes": ["By Löwdin's projections, Cl1's p orbital along the axis of Vzz holds 1.88 electrons, and the two across it 1.80 each on average; Cl2's p orbital along the axis of Vzz holds 1.80 electrons, and the two across it 1.88 each on average; Cl3's p orbital along the axis of Vzz holds 1.80 electrons, and the two across it 1.89 each on average. These counts move charge from anions to cations, so they compare only between sites with like neighbours, and to about 0.03 electron. In our tests an imbalance of under 0.2 electron followed the gradient poorly.", "Where the asymmetry is near 1, Vzz's sign and axis say little.", "The remaining notes are on the crystal's structure and ground state.", "The magnetic order is undecided, since the lowest states are too close to rank with confidence.", "The gap depends on the order: in r²SCAN+U+rVV10 and on the same k-points, another state, with a net moment of 5.0 μB per formula unit, has a gap that is 0.06 eV narrower."]}, "run_times": {"this_property": ["r²SCAN+U+rVV10 single point with electric field gradients (16 atoms, 84 k-points, spin-polarised): 56 s on 16 vCPUs (Intel Xeon).", "r²SCAN+U+rVV10 single point (16 atoms, 84 k-points, spin-polarised): 94 s on 16 vCPUs (Intel Xeon).", "Together these used 40 vCPU-minutes."]}}